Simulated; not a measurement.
{"formula": "K4ZnBi2", "space_group": "C222_1", "property": "effective masses", "method": {"name": "r²SCAN+rVV10 without spin–orbit coupling or phonons, as the bare bands' conductivity masses, averaged over each edge's carriers at 300 K", "program": "The DFT code and BoltzTraP2 26.3.1"}, "notes": ["A carrier's mass is the harmonic mean over directions.", "The distance to the next band is the least at one k-point, among the states within 0.1 eV of the edge.", "Spin–orbit coupling on its heavy atoms can change the masses markedly.", "Coordinates of k are in the reciprocal axes of the conventional cell.", "The remaining notes are on the crystal's structure and ground state.", "The ground state's two gaps alone don't show whether spin–orbit coupling has inverted the bands.", "Without spin–orbit coupling, the gap in r²SCAN+rVV10 of a compound of Pb, Bi or Po can be far wider than the real one, as it is in PbTe and Bi₂Te₃.", "With spin–orbit coupling a gap in r²SCAN+rVV10 is usually too narrow, unless the bands are inverted, so it needn't be nearer the real one than the gap without."], "caution": "Some of these results are doubtful; see the notes after them.", "structure": {"cell": {"a": 6.237, "b": 10.455, "c": 17.098}, "sites": [["K", "4a", 0.1148, 0, 0], ["K", "4b", 0, -0.0011, 0.25], ["K", "8c", 0.1035, 0.3352, 0.8954], ["Zn", "4b", 0, 0.3353, 0.25], ["Bi", "8c", 0.1127, 0.326, 0.107]], "relaxed_in": "r²SCAN+rVV10", "starting_structure": "a measured one from the Crystallography Open Database"}, "values": {"electron_mass_mₑ": 0.18, "electron_masses_by_direction_mₑ": {"along c": 0.15, "along a": 0.19, "along b": 0.2}, "electron_density_of_states_mass_mₑ": 0.17, "effective_density_of_conduction_states_at_300_K_per_cm3": 1.8e+18, "conduction_bottom_at": "Γ", "distance_to_the_next_conduction_band_eV": 0.94, "hole_mass_mₑ": 1.9, "hole_masses_by_direction_mₑ": {"along c": 0.97, "along b": 2.7, "along a": 5.4}, "hole_density_of_states_mass_mₑ": 5.3, "effective_density_of_valence_states_at_300_K_per_cm3": 3.1e+20, "valence_top_at": "zone-boundary point k = (0.5, 0.5, 0)", "distance_to_the_next_valence_band_eV": 0.03}, "ground_state": {"method": "r²SCAN+rVV10", "program": "dft", "energy_above_hull_meV_per_atom": 0, "magnetic_order": "none"}, "notes_on_the_results": {"notes": ["The valence band comes within 0.02 eV of its top at Γ too.", "Spin–orbit coupling may invert these bands, which would make these masses false.", "A check of the slopes at some points suggests that the interpolation makes the holes about 8% too heavy."], "on_the_method": {"known_error": "Spin–orbit coupling takes much of this crystal's gap, so these masses can be far off, which our tests don't cover."}}, "run_times": {"this_property": ["r²SCAN+rVV10 single point with band energies, 6 runs (14 atoms, 42 k-points): from 18 s (bands at 26 k-points) to 80 s (bands at 320 k-points) on 16 vCPUs (AMD EPYC), summing to 5.9 min.", "r²SCAN+rVV10 single point with band energies (14 atoms, 42 k-points, bands at 1 k-point): 33 s on 4 vCPUs (AMD EPYC).", "BoltzTraP2, band interpolation and Boltzmann transport (14 atoms, 5 bands, 647 irreducible k-points): 10 s on 4 vCPUs (AMD EPYC).", "Together these used 98 vCPU-minutes."]}}